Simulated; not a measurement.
{"formula": "YIn3S6", "space_group": "P2_1/m", "property": "relaxed structure and formation energy", "method": {"name": "r²SCAN", "program": "dft", "known_error": "On compounds other than oxides and halides in our tests, it missed measured formation enthalpies by 0.06 eV per atom and volumes by 1.6% on average. Its competing phases and elements may have used any of our builds. Put on one zero, their energies agreed within 0.13 meV per atom in nine of ten, but about one magnetic run in fifty ended in another state."}, "notes": ["A learned potential took the relaxation's first steps, and DFT finished it. No distortion of lower symmetry was looked for, except any that an order of spins or orbitals brings, so the crystal may be unstable against one.", "The hull is built from a list of measured and predicted phases of these elements, in the same method. Most of those were relaxed by a learned potential and then loosely by DFT, which in a few left the potential's cell as it was.", "In our tests the cohesive energies of 22 transition metals missed by 0.4 eV per atom on average, and a compound carries its elements' errors in proportion.", "A label such as In1 counts that element's sites, in the structure's order.", "The formation energy is relative to hcp Y (ferromagnetic in r²SCAN, unlike the real metal; the moments lower that metal by about 40 meV per Y atom), tetragonal In and orthorhombic S₈.", "Our list of phases has no other structure of this formula, so none was compared.", "The gap in r²SCAN is typically 20 to 30% too narrow, by our tests."], "values": {"formation_energy_eV_per_atom": -1.143, "energy_above_hull_meV_per_atom": 34, "cohesive_energy_eV_per_atom": 4.05, "band_gap_eV": 1.57, "gap_is_direct": false, "least_direct_gap_eV": 1.75, "density_g_per_cm3": 4.78, "volume_Å3_per_atom": 21.75, "magnetic_order": "none", "dimensions_of_bonding": 3, "is_polar": false, "nearest_neighbours_Å": {"In–S": 2.54, "Y–S": 2.75}, "neighbours": {"Y": "8 S at 2.75 to 3.02 Å", "In1, In2 and In3": "6 S at 2.54 to 2.80 Å [InS₆ octahedron, uneven bonds, angles 79 to 110°]", "S1": "3 In at 2.54 Å", "S2": "3 In (2 at 2.55 and 1 at 2.59 Å) and 1 Y at 3.02 Å", "S3": "4 In (2 at 2.62, 1 at 2.69 and 1 at 2.71 Å)", "S4 and S5": "3 In at 2.61 to 2.73 Å and 2 Y at 2.90 to 2.91 Å", "S6": "3 Y (2 at 2.75 and 1 at 2.85 Å) and 2 In at 2.80 Å"}, "shortest_distances_of_other_pairs_Å": {"Y–In": 3.72, "In–In": 3.74, "Y–Y": 3.85}, "lowest_mixture_of_other_formulas": [{"formula": "In2S3", "space_group": "I4_1/amd", "share_of_atoms": 0.75, "formation_energy_eV_per_atom": -0.767, "structure_is_from": "the Materials Project"}, {"formula": "Y2S3", "space_group": "Ia-3", "share_of_atoms": 0.25, "formation_energy_eV_per_atom": -2.408, "structure_is_by_analogy": true}], "energy_above_that_mixture_meV_per_atom": 34}, "measured": ["Measured on YIn3S6 (orthorhombic, Pbam): density 4.38 g/cm³ (directly measured density)."], "structure": {"cell": {"a": 10.85, "b": 3.852, "c": 11.221, "beta": 111.95}, "sites": [["Y", "2e", 0.2019, 0.25, 0.051], ["In", "2e", 0.334, 0.25, 0.4387], ["In", "2e", 0.5962, 0.25, 0.1692], ["In", "2e", 0.9824, 0.25, 0.7048], ["S", "2e", 0.1049, 0.25, 0.4515], ["S", "2e", 0.2396, 0.25, 0.7976], ["S", "2e", 0.5616, 0.25, 0.3961], ["S", "2e", 0.5895, 0.25, 0.9283], ["S", "2e", 0.7606, 0.25, 0.7449], ["S", "2e", 0.9631, 0.25, 0.101]], "relaxed_in": "r²SCAN", "before_relaxation": {"source": "a calculated one from the Alexandria database", "space_group": "P2_1/m", "cell": {"a": 10.896, "b": 3.883, "c": 11.29, "beta": 111.72}, "sites": [["Y", "2e", 0.2011, 0.25, 0.0503], ["In", "2e", 0.3338, 0.25, 0.4381], ["In", "2e", 0.5957, 0.25, 0.1685], ["In", "2e", 0.9818, 0.25, 0.7048], ["S", "2e", 0.1044, 0.25, 0.4518], ["S", "2e", 0.2394, 0.25, 0.8004], ["S", "2e", 0.5619, 0.25, 0.3967], ["S", "2e", 0.5906, 0.25, 0.9288], ["S", "2e", 0.7615, 0.25, 0.7468], ["S", "2e", 0.9631, 0.25, 0.0998]]}}, "notes_on_the_results": {"notes": ["Through its 8 S, Y shares faces with 2 Y and 1 In, edges with 2 Y and 6 In, and corners with 6 In. Through its 6 S, In1 shares edges with 1 Y and 6 In, and corners with 2 Y and 3 In (In–S–In 119 to 129°). Through its 6 S, In2 shares edges with 3 Y and 4 In, and corners with 2 Y and 5 In (In–S–In 119 to 130°). Through its 6 S, In3 shares a face with 1 Y, edges with 2 Y and 4 In, and corners with 2 Y and 2 In (In–S–In 130°).", "The Y₂S₃ in the mixture lies 9 meV per atom below a measured form, which is in space group P2_1/m (COD 4030479).", "The relaxed crystal is itself among the listed phases, one from Alexandria.", "No moments survive from a start with parallel spins.", "The band gap is indirect, from a point near k = (0.43, 0.18, 0.03) to Γ. The least direct gap lies at Γ. Here k is in the reciprocal axes of the conventional cell."]}, "run_times": {"relaxation_and_ground_state": ["The learned potential PET-MAD, first guess at the structure, which DFT may not use (20 atoms): 11 s on 4 vCPUs (Intel Xeon).", "r²SCAN single point (20 atoms, 24 k-points, spin-polarised): 24 s on 4 vCPUs (AMD EPYC).", "r²SCAN single point (20 atoms, 90 k-points): 12 s on 16 vCPUs (AMD EPYC).", "r²SCAN relaxation (20 atoms, 24 k-points, 6 steps): 9 s on 16 vCPUs (AMD EPYC).", "r²SCAN single point with band energies, 3 runs (20 atoms, 24 k-points): from 11 s (bands at 34 k-points) to 17 s (bands at 72 k-points) on 16 vCPUs (AMD EPYC), summing to 40 s.", "Together these used 19 vCPU-minutes."]}}